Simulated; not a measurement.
{"formula": "Mn2Am3Sb3O14", "space_group": "R-3m", "property": "magnetic ground state among collinear orders", "method": {"name": "r²SCAN+U (U = 1.7 eV on Mn)", "program": "dft", "known_error": "On oxides and halides with a U in our tests, it told rightly whether a magnet has a net moment or is an antiferromagnet in 158 of 184, missed measured ordered moments by 0.3 μB on average, and gave an order to 10 of 11 that really have none."}, "notes": ["The moments are spins alone, and a site's is that within a sphere whose radius is about 0.4 of its atom's shortest bond.", "A label such as Mn1 counts that element's sites, in the structure's order.", "The values with spin–orbit coupling rest on a further run, with no atom moved and the spins started along c. All the others leave it out.", "Nearly all the compounds of Am from which the hull is built are copies of like elements' compounds, so a missing competing phase is likelier than usual.", "A partly filled 5f shell has several states in r²SCAN, and a calculation can end in one that is up to 0.1 eV per atom above the lowest, with another gap and another ranking of the magnetic orders. In our tests against measurement, r²SCAN bound trivalent americium too weakly, by about 0.8 eV for each Am atom, and tetravalent by 0.4. So it can make americium divalent where it really isn't.", "The moments on americium are the spins alone, without the orbital moment. In trivalent americium, the usual kind, the orbital moment cancels the spin, so americium may really have no moment.", "r²SCAN puts the filled 5f levels of americium too high and the empty ones too low, so the real gap may be much wider than r²SCAN's, as it was by 1.5 to 2 eV in our tests of three dioxides.", "The ground state's two gaps alone don't show whether spin–orbit coupling has inverted the bands.", "With spin–orbit coupling a gap in r²SCAN+U is usually too narrow, unless the bands are inverted, so it needn't be nearer the real one than the gap without."], "caution": "Some of these results are doubtful; see the notes after them.", "structure": {"cell": {"a": 7.484, "c": 17.581}, "sites": [["Mn", "3a", 0, 0, 0], ["Mn", "3b", 0, 0, 0.5], ["Am", "9d", 0.5, 0, 0.5], ["Sb", "9e", 0.5, 0, 0], ["O", "6c", 0, 0, 0.1158], ["O", "18h", 0.133, 0.867, 0.6854], ["O", "18h", 0.1491, 0.8509, 0.4433]], "relaxed_in": "r²SCAN+U (U = 1.7 eV on Mn)", "starting_structure": "a guess, made by putting other elements into another crystal's structure, with its cell estimated from like compounds, by learned potentials and a fit to DFT's volumes"}, "values": {"magnetic_order": "ferrimagnetic", "kind_of_order_is_decided_in_this_method": true, "net_moment_μB_per_formula_unit": 18.0, "magnetisation_T": 0.74, "site_moments_μB": {"Mn1": -4.11, "Mn2": 4.25, "Am": 5.45, "O1": -0.08}, "with_spin_orbit": {"sizes_of_spin_moments_μB": {"Mn": {"from": 4.11, "to": 4.25}, "Am": 5.26}, "net_spin_moment_μB_per_formula_unit": 17.51}, "without_it_on_the_same_k_points": {"sizes_of_spin_moments_μB": {"Mn": {"from": 4.11, "to": 4.25}, "Am": 5.45}, "net_spin_moment_μB_per_formula_unit": 18.0}, "list_of_orders": [{"order": "the ground state's order (spins opposed in all of the Am–Mn1 pairs at 3.64 Å and none of the Am–Mn2 pairs at 3.74 Å)", "energy_meV_per_magnetic_atom": -5.2}, {"order": "spins opposed in half of the Am–Mn1 pairs at 3.64 Å and none of the Am–Mn2 pairs at 3.74 Å", "energy_meV_per_magnetic_atom": -2.8}, {"order": "Am opposed to Mn (spins opposed in all of the Am–Mn1 pairs at 3.64 Å and all of the Am–Mn2 pairs at 3.74 Å)", "energy_meV_per_magnetic_atom": -2.0}, {"order": "parallel spins", "energy_meV_per_magnetic_atom": 0}]}, "ground_state": {"method": "r²SCAN+U", "program": "dft", "energy_above_hull_meV_per_atom": 0}, "notes_on_the_results": {"notes": ["By their coarse meshes of k-points, the list's energies can be several meV off.", "Spins are opposed in all of the Am–Mn1 pairs at 3.64 Å and in none of the Am–Am pairs at 3.74 Å.", "This is the lowest state found from ten collinear starts. The list's distances and energies, per Mn or Am atom, are from rougher runs with fewer k-points, on the structure relaxed from parallel spins. With the full k-points, and relaxed only where that promised a gain, this state lies 5.2 meV per Mn or Am atom below parallel spins. Relaxing this order promised next to no gain, so its structure is the one to which the parallel start relaxed. The list leaves out further states, from +0.3 up."]}}